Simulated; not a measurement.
{"formula": "Cs3SbS3", "space_group": "P2_13", "property": "surface energy and band edges", "of": {"face": "(2 1 0)", "termination": "half a plane of S, with Cs at 0.94 Å, half a plane of S at 1.27 Å and CsSb at 1.43 Å beneath it as cut"}, "method": {"name": "r²SCAN+rVV10 on a slab", "program": "dft"}, "notes": ["The cut isn't flat, but goes round some atoms.", "The cut breaks 12.0 Cs–S (3.41 to 3.88 Å) bonds per nm², for the two new faces together.", "The slab is bare and stoichiometric. A learned potential (PET-OMat) chose its cut and starting positions, from which r²SCAN+rVV10 relaxed it, with its middle held.", "The values leave out spin–orbit coupling.", "The remaining notes are on the crystal's structure and ground state.", "The gap in r²SCAN+rVV10 is typically 20 to 30% too narrow, by our tests."], "caution": "Some of these results are doubtful; see the notes after them.", "structure": {"cell": {"a": 10.214}, "sites": [["Cs", "4a", 0.0595, 0.0595, 0.0595], ["Cs", "4a", 0.5636, 0.5636, 0.5636], ["Cs", "4a", 0.8197, 0.8197, 0.8197], ["Sb", "4a", 0.279, 0.279, 0.279], ["S", "12b", 0.0515, 0.2582, 0.3467]], "relaxed_in": "r²SCAN+rVV10", "starting_structure": "a calculated one from the Materials Project", "slab": {"atoms": 84, "thickness_A": 13.7, "surface_cell": {"a": 10.21, "b": 22.84, "gamma": 90.0}}}, "values": {"surface_energy_J_per_m2": null, "ionisation_energy_eV": null, "electron_affinity_eV": null}, "ground_state": {"method": "r²SCAN+rVV10", "program": "dft", "energy_above_hull_meV_per_atom": 0, "magnetic_order": "none"}, "notes_on_the_results": {"notes": ["More than 3.5 Å below the face, neighbouring atoms move 0.5 Å against each other as the slab relaxes, so it may no longer be a piece of this crystal. So its figures are unreliable, and none is given as a value.", "The remaining notes are on the crystal's structure and ground state.", "Learned potentials relaxed some other structures of this formula and put them higher, and DFT didn't calculate them, so one may still be lower."], "on_the_method": {"known_error": "None applies, since it gives no value."}}, "run_times": {"this_property": ["The learned potential PET-OMat, first guess at the structure, which DFT may not use (28 atoms): 16 s on 4 vCPUs (Intel Xeon).", "The learned potential PET-OMat, screening and relaxations of candidate slabs, 4 runs (at most 128 atoms): from 1.9 min (1 face) to 7.8 min (8 faces) on 16 vCPUs (AMD EPYC), summing to 16 min.", "r²SCAN+rVV10 relaxation in a fixed cell, 7 runs (cell with vacuum): from 52 s (56 atoms, 4 k-points, 5 steps) to 3.4 min (84 atoms, 8 k-points, 6 steps) on 16 vCPUs, summing to 13 min.", "r²SCAN+rVV10 relaxation in a fixed cell (140 atoms, 8 k-points, cell with vacuum, 12 steps): 7.7 min on 32 vCPUs (AMD EPYC).", "r²SCAN+rVV10 single point, 5 runs: from 22 s (28 atoms, 12 k-points) to 2.2 min (56 atoms, 4 k-points, cell with vacuum) on 4 vCPUs, summing to 5.0 min.", "r²SCAN+rVV10 single point, 11 runs: from 36 s (56 atoms, 4 k-points, cell with vacuum) to 4.7 min (84 atoms, 16 k-points, cell with vacuum) on 16 vCPUs, summing to 20 min.", "r²SCAN+rVV10 single point, 2 runs (cell with vacuum): 3 s (56 atoms, 4 k-points) and 4 s (84 atoms, 2 k-points) on one H100 GPU.", "r²SCAN+rVV10 single point (140 atoms, 18 k-points, cell with vacuum): 5.3 min on 32 vCPUs (AMD EPYC).", "r²SCAN+rVV10 single point with band energies, 3 runs: from 10 s (28 atoms, 3×3×3 k-mesh, bands at 1 k-point) to 3.2 min (84 atoms, 4 k-points, bands at 12 k-points, cell with vacuum) on 16 vCPUs (AMD EPYC), summing to 6.0 min.", "r²SCAN+rVV10 single point with band energies (140 atoms, 18 k-points, bands at 9 k-points, cell with vacuum): 7.2 min on 32 vCPUs (AMD EPYC).", "r²SCAN+rVV10 single point with band energies (28 atoms, 2×2×2 k-mesh, bands at 1 k-point): 22 s on 4 vCPUs (AMD EPYC).", "HSE06 single point with band energies (28 atoms, 3×3×3 k-mesh, bands at 2 k-points): 57 s on 32 vCPUs (AMD EPYC).", "HSE06 single point, 2 runs (cell with vacuum): 3.1 min (56 atoms, 4 k-points) and 5.7 min (84 atoms, 2 k-points) on 16 vCPUs (AMD EPYC).", "Together these used 29 vCPU-hours and 8 s of an H100.", "These runs were for 6 cuts of its faces together."]}}